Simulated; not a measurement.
{"material": "Rh(111) on GeO₂(101) (rutile structure)", "family": "metal films on oxides and halides", "design": {"metal": "Rh(111)", "substrate": "r-GeO2(101)"}, "interface": "Rh(111) on GeO₂(101) (rutile structure)", "metal_structure": "fcc", "model": "A clean film on a clean face, at 0 K. It is strained to a common cell with at least six of its atoms to a layer, and never to a smaller one or a multiple of that, even where the two lattices match, so it usually meets the face at many different sites. The work of adhesion is the work to part them, or twice the metal's surface energy if that is less. The contact angle follows from it by the Young–Dupré equation.", "method": "r²SCAN+rVV10 with PAW at 450 eV, in the DFT code. The learned potential PET-MAD searched for the face's reconstruction and the film's placing, and DFT relaxed the lowest that it found, with the ceramic's lower half held and the film's outer layers rigid. There is no dipole correction. Each material's crystal and surface energy, and an insulator's band edges, were calculated once beforehand, and aren't among this design's timed runs.", "check_against_measurements": {"summary": "The work of adhesion was compared with published wetting, mostly read at second hand (Harding 1970, Ogino 1973, Li 1992, Gladkikh 2015, and others). Nearly all is of liquid drops, whose works were divided by 0.78, the median ratio of the liquids' measured tensions to the calculated surface energies. On 46 pairs, changes were 0.73 J/m² off, against 0.84 for predicting none, but changes of substrate alone were no better than predicting none, and Fe, Co and Ni on silica came out about 1 J/m² too low. So the least change is supported only for a change of metal. A single contact angle, fitted to all pairs, does better, at 0.60. Pairs that reacted in the laboratory were left out, though some are allowed here, such as Ti on MgO. The angle was not scored, and the height and the barrier are unchecked. Three pairs that were found later, on Y₂O₃ and BaTiO₃, were missed by 0.4 to 0.6 J/m², and leave those figures nearly as they are. Only 16 of the listed crystals were compared, so the rest are unchecked, as are films of Sb, Bi and compounds.", "properties": {"work of adhesion": {"bar": "missed, with an error in a change of 0.73 J/m² where at most 0.45 was allowed, and 73% of signs right where 80% were needed", "least_change_taken_as_resolved": "0.8 J/m²"}}, "failed": {"a work of adhesion's change between two substrates": "an error in a change of 0.68 J/m², against a bar of 0.45 and 0.60 for predicting no change"}}, "work_of_adhesion_J_per_m2": 1.73, "work_to_part_J_per_m2": 1.73, "work_to_part_before_sides_relax_J_per_m2": 2.81, "work_to_part_by_PET_MAD_J_per_m2": 1.1, "given_back_as_sides_relax_J_per_m2": {"film": 0.17, "ceramic": 0.9}, "contact_angle_degrees": 111, "metal_surface_energy_J_per_m2": 2.67, "ceramic_surface_energy_mean_of_both_faces_J_per_m2": 2.03, "first_layer_above_highest_ceramic_atom_angstrom": 1.76, "first_layer_to_nearest_ceramic_atom": {"Rh–O": {"least_angstrom": 2.03, "mean_angstrom": 2.32, "film_atoms": 15, "film_atoms_near_the_least": 11, "near_means_within_angstrom": 0.35}, "Rh–Ge": {"least_angstrom": 2.54, "mean_angstrom": 2.87, "film_atoms": 15, "film_atoms_near_the_least": 8, "near_means_within_angstrom": 0.35}}, "in_the_top_angstrom_of_a_cell_of_the_bare_face": "2 O and 2 Ge", "area_angstrom2": 92.4, "film_principal_strains": [0.0254, -0.0337], "angle_as_laid_between_film_shortest_in_plane_bond_and_face_shortest_repeat_degrees": 7.6, "k_mesh": [4, 2, 1], "electron_barrier_with_HSE06_edges_eV": 1.09, "ceramic_HSE06_gap_on_its_mesh_eV": 3.82, "barrier_range_over_the_middle_atoms_eV": 0.5, "barrier_definition": "The bulk's HSE06 conduction edge, lined up on the electrostatic potential at the slab's middle atoms, less the slab's r²SCAN+rVV10 Fermi level. The range is the span of those atoms' line-ups. That span is between single sites of a thin, relaxed slab, and isn't the mean's error. In 173 test designs the innermost atoms alone moved the mean by at most about 0.25 eV.", "bulk_HSE06_and_r2SCAN_edges_seconds_on_16_CPUs": 10, "structure_relaxed_by_PET_MAD": {"cell_angstrom": [[-5.251, 4.398, 0.0], [-10.501, -8.795, 0.0], [0.0, 0.0, 28.222]], "elements": ["O", "O", "O", "O", "O", "O", "O", "O", "Ge", "Ge", "Ge", "Ge", "Ge", "Ge", "Ge", "Ge", "O", "O", "O", "O", "O", "O", "O", "O", "O", "O", "O", "O", "O", "O", "O", "O", "Ge", "Ge", "Ge", "Ge", "Ge", "Ge", "Ge", "Ge", "O", "O", "O", "O", "O", "O", "O", "O", "O", "O", "O", "O", "O", "O", "O", "O", "Ge", "Ge", "Ge", "Ge", "Ge", "Ge", "Ge", "Ge", "O", "O", "O", "O", "O", "O", "O", "O", "O", "O", "O", "O", "O", "O", "O", "O", "Ge", "Ge", "Ge", "Ge", "Ge", "Ge", "Ge", "Ge", "O", "O", "O", "O", "O", "O", "O", "O", "Rh", "Rh", "Rh", "Rh", "Rh", "Rh", "Rh", "Rh", "Rh", "Rh", "Rh", "Rh", "Rh", "Rh", "Rh", "Rh", "Rh", "Rh", "Rh", "Rh", "Rh", "Rh", "Rh", "Rh", "Rh", "Rh", "Rh", "Rh", "Rh", "Rh", "Rh", "Rh", "Rh", "Rh", "Rh", "Rh", "Rh", "Rh", "Rh", "Rh", "Rh", "Rh", "Rh", "Rh", "Rh", "Rh", "Rh", "Rh", "Rh", "Rh", "Rh", "Rh", "Rh", "Rh", "Rh", "Rh", "Rh", "Rh", "Rh", "Rh"], "positions_angstrom": [[-9.733, -1.453, 5.5], [-9.733, -5.85, 5.5], [-4.482, 2.945, 5.5], [-4.482, -1.453, 5.5], [-7.107, -0.744, 5.5], [-7.107, -5.141, 5.5], [-12.358, -5.141, 5.5], [-1.856, -0.744, 5.5], [-5.96, -1.858, 6.359], [-11.21, -1.858, 6.359], [-11.21, -6.256, 6.359], [-5.96, 2.539, 6.359], [-8.584, -4.736, 6.359], [-13.835, -4.736, 6.359], [-3.334, -0.338, 6.359], [-8.584, -0.338, 6.359], [-7.234, -2.987, 7.022], [-12.485, -2.987, 7.022], [-1.984, 1.41, 7.022], [-7.234, 1.41, 7.022], [-9.86, -3.606, 7.022], [-9.86, -8.004, 7.022], [-4.609, 0.791, 7.022], [-4.609, -3.606, 7.022], [-5.839, -1.297, 8.082], [-11.09, -1.297, 8.082], [-11.09, -5.695, 8.082], [-5.839, 3.101, 8.082], [-8.464, -0.901, 8.081], [-8.464, -5.298, 8.081], [-13.715, -5.298, 8.081], [-3.214, -0.901, 8.081], [-7.322, -2.256, 8.756], [-12.573, -2.256, 8.756], [-12.573, -6.653, 8.756], [-7.322, 2.142, 8.756], [-9.948, -4.34, 8.756], [-15.198, -4.34, 8.756], [-4.697, 0.057, 8.756], [-9.948, 0.057, 8.756], [-8.826, -3.053, 9.501], [-14.077, -3.053, 9.501], [-3.576, 1.344, 9.501], [-8.826, 1.344, 9.501], [-6.201, -3.543, 9.501], [-11.452, -3.543, 9.501], [-11.452, -7.941, 9.501], [-6.201, 0.854, 9.501], [-7.382, -1.367, 10.444], [-7.387, -5.764, 10.446], [-12.62, -5.782, 10.463], [-2.134, -1.367, 10.457], [-10.015, -0.824, 10.44], [-9.996, -5.226, 10.448], [-4.753, 3.568, 10.465], [-4.755, -0.827, 10.462], [-8.911, -2.178, 11.146], [-8.902, -6.591, 11.155], [-3.64, 2.193, 11.204], [-3.641, -2.188, 11.181], [-6.283, -4.406, 11.159], [-11.498, -4.41, 11.158], [-1.022, -0.006, 11.19], [-6.273, -0.002, 11.176], [-7.798, -3.552, 11.878], [-13.016, -3.572, 11.844], [-2.535, 0.811, 11.959], [-7.801, 0.808, 11.893], [-10.423, -3.0, 11.885], [-10.382, -7.423, 11.931], [-5.166, 1.366, 11.939], [-5.168, -3.035, 11.901], [-6.308, -0.844, 12.888], [-6.327, -5.173, 12.879], [-11.536, -5.232, 12.887], [-1.074, -0.848, 12.877], [-8.939, -1.359, 12.832], [-8.9, -5.772, 12.867], [-3.656, 3.011, 12.905], [-3.713, -1.398, 12.922], [-10.487, -2.148, 13.596], [-10.41, -6.599, 13.653], [-5.294, 2.213, 13.637], [-5.275, -2.237, 13.582], [-7.912, -4.35, 13.553], [-13.072, -4.368, 13.491], [-2.606, -0.036, 13.681], [-7.882, -0.042, 13.598], [-6.868, -2.945, 14.324], [-12.012, -2.977, 14.222], [-11.887, -7.454, 14.32], [-6.931, 1.383, 14.253], [-9.451, -3.6, 14.224], [-14.541, -3.68, 14.256], [-4.157, 0.914, 14.391], [-9.502, 0.688, 14.342], [-9.945, -0.821, 15.8], [-12.643, 2.919, 15.949], [-10.045, 1.961, 16.142], [-11.994, -2.451, 16.193], [-14.706, 1.07, 16.239], [-12.287, 0.184, 16.112], [-14.071, -4.167, 16.185], [-16.865, -0.677, 16.216], [-14.455, -1.541, 16.102], [-16.043, -5.917, 16.145], [-18.908, -2.417, 16.252], [-16.518, -3.307, 16.273], [-18.013, -7.622, 16.235], [-20.878, -4.229, 16.168], [-18.472, -5.091, 16.158], [-10.709, 0.543, 18.371], [-8.254, -0.354, 18.222], [-11.045, 3.161, 18.232], [-12.795, -1.17, 18.299], [-10.354, -2.046, 18.289], [-13.167, 1.439, 18.37], [-14.958, -2.947, 18.382], [-12.508, -3.836, 18.372], [-15.273, -0.319, 18.376], [-17.024, -4.735, 18.406], [-14.579, -5.59, 18.365], [-17.407, -2.076, 18.381], [-19.099, -6.526, 18.392], [-16.643, -7.377, 18.401], [-19.473, -3.884, 18.408], [-11.672, 1.749, 20.535], [-9.222, 0.869, 20.535], [-6.772, -0.01, 20.535], [-13.773, -0.01, 20.535], [-11.322, -0.89, 20.535], [-8.872, -1.77, 20.535], [-15.873, -1.77, 20.535], [-13.423, -2.649, 20.535], [-10.972, -3.528, 20.535], [-17.973, -3.528, 20.535], [-15.523, -4.408, 20.535], [-13.072, -5.288, 20.535], [-20.073, -5.288, 20.535], [-17.623, -6.167, 20.535], [-15.173, -7.047, 20.535], [-9.806, -0.597, 22.722], [-12.606, 2.921, 22.722], [-10.156, 2.042, 22.722], [-11.906, -2.356, 22.722], [-14.706, 1.162, 22.722], [-12.256, 0.283, 22.722], [-14.006, -4.115, 22.722], [-16.806, -0.597, 22.722], [-14.356, -1.476, 22.722], [-16.106, -5.874, 22.722], [-18.906, -2.356, 22.722], [-16.456, -3.235, 22.722], [-18.206, -7.633, 22.722], [-21.007, -4.115, 22.722], [-18.556, -4.994, 22.722]]}, "structure_relaxed_by_DFT": {"cell_angstrom": [[-5.251, 4.398, 0.0], [-10.501, -8.795, 0.0], [0.0, 0.0, 28.222]], "elements": ["O", "O", "O", "O", "O", "O", "O", "O", "Ge", "Ge", "Ge", "Ge", "Ge", "Ge", "Ge", "Ge", "O", "O", "O", "O", "O", "O", "O", "O", "O", "O", "O", "O", "O", "O", "O", "O", "Ge", "Ge", "Ge", "Ge", "Ge", "Ge", "Ge", "Ge", "O", "O", "O", "O", "O", "O", "O", "O", "O", "O", "O", "O", "O", "O", "O", "O", "Ge", "Ge", "Ge", "Ge", "Ge", "Ge", "Ge", "Ge", "O", "O", "O", "O", "O", "O", "O", "O", "O", "O", "O", "O", "O", "O", "O", "O", "Ge", "Ge", "Ge", "Ge", "Ge", "Ge", "Ge", "Ge", "O", "O", "O", "O", "O", "O", "O", "O", "Rh", "Rh", "Rh", "Rh", "Rh", "Rh", "Rh", "Rh", "Rh", "Rh", "Rh", "Rh", "Rh", "Rh", "Rh", "Rh", "Rh", "Rh", "Rh", "Rh", "Rh", "Rh", "Rh", "Rh", "Rh", "Rh", "Rh", "Rh", "Rh", "Rh", "Rh", "Rh", "Rh", "Rh", "Rh", "Rh", "Rh", "Rh", "Rh", "Rh", "Rh", "Rh", "Rh", "Rh", "Rh", "Rh", "Rh", "Rh", "Rh", "Rh", "Rh", "Rh", "Rh", "Rh", "Rh", "Rh", "Rh", "Rh", "Rh", "Rh"], "positions_angstrom": [[-9.733, -1.453, 5.5], [-9.733, -5.85, 5.5], [-4.482, 2.945, 5.5], [-4.482, -1.453, 5.5], [-7.107, -0.744, 5.5], [-7.107, -5.141, 5.5], [-12.358, -5.141, 5.5], [-1.856, -0.744, 5.5], [-5.96, -1.858, 6.359], [-11.21, -1.858, 6.359], [-11.21, -6.256, 6.359], [-5.96, 2.539, 6.359], [-8.584, -4.736, 6.359], [-13.835, -4.736, 6.359], [-3.334, -0.338, 6.359], [-8.584, -0.338, 6.359], [-7.234, -2.987, 7.022], [-12.485, -2.987, 7.022], [-1.984, 1.41, 7.022], [-7.234, 1.41, 7.022], [-9.86, -3.606, 7.022], [-9.86, -8.004, 7.022], [-4.609, 0.791, 7.022], [-4.609, -3.606, 7.022], [-5.839, -1.297, 8.082], [-11.09, -1.297, 8.082], [-11.09, -5.695, 8.082], [-5.839, 3.101, 8.082], [-8.464, -0.901, 8.081], [-8.464, -5.298, 8.081], [-13.715, -5.298, 8.081], [-3.214, -0.901, 8.081], [-7.322, -2.256, 8.756], [-12.573, -2.256, 8.756], [-12.573, -6.653, 8.756], [-7.322, 2.142, 8.756], [-9.948, -4.34, 8.756], [-15.198, -4.34, 8.756], [-4.697, 0.057, 8.756], [-9.948, 0.057, 8.756], [-8.826, -3.053, 9.501], [-14.077, -3.053, 9.501], [-3.576, 1.344, 9.501], [-8.826, 1.344, 9.501], [-6.201, -3.543, 9.501], [-11.452, -3.543, 9.501], [-11.452, -7.941, 9.501], [-6.201, 0.854, 9.501], [-7.381, -1.363, 10.432], [-7.388, -5.755, 10.434], [-12.623, -5.776, 10.45], [-2.134, -1.364, 10.441], [-10.016, -0.828, 10.428], [-9.998, -5.229, 10.437], [-4.756, 3.562, 10.452], [-4.756, -0.834, 10.447], [-8.905, -2.177, 11.15], [-8.898, -6.586, 11.159], [-3.638, 2.19, 11.21], [-3.635, -2.189, 11.181], [-6.278, -4.404, 11.166], [-11.495, -4.408, 11.162], [-1.022, -0.009, 11.193], [-6.26, 0.002, 11.181], [-7.8, -3.55, 11.874], [-13.021, -3.562, 11.83], [-2.54, 0.81, 11.942], [-7.804, 0.806, 11.873], [-10.428, -2.994, 11.866], [-10.39, -7.424, 11.908], [-5.168, 1.369, 11.931], [-5.165, -3.044, 11.894], [-6.323, -0.859, 12.863], [-6.336, -5.175, 12.873], [-11.549, -5.225, 12.872], [-1.082, -0.854, 12.861], [-8.956, -1.349, 12.824], [-8.919, -5.769, 12.863], [-3.665, 3.027, 12.89], [-3.714, -1.401, 12.891], [-10.501, -2.146, 13.586], [-10.439, -6.606, 13.618], [-5.292, 2.228, 13.65], [-5.27, -2.228, 13.567], [-7.924, -4.35, 13.554], [-13.092, -4.356, 13.475], [-2.611, -0.048, 13.68], [-7.89, -0.043, 13.571], [-6.872, -2.923, 14.32], [-12.026, -2.98, 14.201], [-11.927, -7.424, 14.281], [-6.907, 1.338, 14.228], [-9.47, -3.59, 14.181], [-14.553, -3.65, 14.236], [-4.155, 0.896, 14.339], [-9.501, 0.678, 14.355], [-9.931, -0.821, 15.86], [-12.63, 2.883, 15.936], [-10.029, 1.991, 16.05], [-11.98, -2.477, 16.168], [-14.74, 1.038, 16.193], [-12.318, 0.139, 16.028], [-14.068, -4.207, 16.164], [-16.858, -0.706, 16.162], [-14.44, -1.57, 16.115], [-16.04, -5.93, 16.119], [-18.897, -2.449, 16.187], [-16.502, -3.32, 16.225], [-18.036, -7.647, 16.188], [-20.895, -4.212, 16.135], [-18.474, -5.11, 16.129], [-10.723, 0.523, 18.302], [-8.269, -0.376, 18.202], [-11.06, 3.137, 18.21], [-12.82, -1.196, 18.259], [-10.373, -2.071, 18.249], [-13.175, 1.416, 18.31], [-14.96, -2.984, 18.34], [-12.507, -3.865, 18.317], [-15.29, -0.347, 18.33], [-17.03, -4.769, 18.352], [-14.584, -5.63, 18.322], [-17.407, -2.111, 18.339], [-19.111, -6.547, 18.332], [-16.66, -7.41, 18.35], [-19.472, -3.894, 18.35], [-11.674, 1.726, 20.474], [-9.223, 0.847, 20.474], [-6.773, -0.033, 20.474], [-13.774, -0.033, 20.474], [-11.323, -0.912, 20.474], [-8.873, -1.792, 20.474], [-15.874, -1.792, 20.474], [-13.424, -2.671, 20.474], [-10.973, -3.551, 20.474], [-17.974, -3.551, 20.474], [-15.524, -4.43, 20.474], [-13.074, -5.31, 20.474], [-20.074, -5.31, 20.474], [-17.624, -6.189, 20.474], [-15.174, -7.069, 20.474], [-9.807, -0.619, 22.661], [-12.607, 2.899, 22.661], [-10.157, 2.019, 22.661], [-11.907, -2.378, 22.661], [-14.707, 1.14, 22.661], [-12.257, 0.26, 22.661], [-14.007, -4.137, 22.661], [-16.807, -0.619, 22.661], [-14.357, -1.499, 22.661], [-16.107, -5.896, 22.661], [-18.908, -2.378, 22.661], [-16.457, -3.258, 22.661], [-18.208, -7.655, 22.661], [-21.008, -4.137, 22.661], [-18.558, -5.017, 22.661]]}, "run_times": ["search of a film's placings with PET-MAD (156 atoms): 188 s on 16 vCPUs (AMD EPYC).", "r²SCAN+rVV10 relaxation of a slab, 5 runs (60 to 156 atoms): 67 to 814 s each on 16 vCPUs (AMD EPYC, Intel Xeon).", "r²SCAN+rVV10 levels of a slab (156 atoms): 119 s on 16 vCPUs (AMD EPYC)."]}